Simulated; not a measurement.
{"material": "amorphous Hf₅₄Y₃₈Al₈ oxynitride with 19% N", "nominal_atomic_percent": {"Al": 3.06, "Hf": 20.64, "N": 11.74, "O": 50.04, "Y": 14.52}, "how_its_cells_were_made": "The learned potential PET-MAD-S 1.6 cooled 6 melts of about 102 atoms (starting temperature 4200 to 4500 K) at 93 to 300 K/ps, with its pressure corrected to DFT's, to 45% of their starting temperature, and then to 300 K in a few ps. VASP, in r²SCAN+rVV10 without spin, then relaxed each glass's atoms and volume at 0 K. Springs kept the hot anions from pairing. So fast a quench leaves more disorder than a real glass has, and the composition may really crystallise or unmix.", "cells": 6, "density": {"method": "The volume that VASP's r²SCAN+rVV10 gave after the learned potential's quench.", "known_error": "It was 4% from the measured density (root mean square) in 45 oxide glasses and dense films.", "g_per_cm3": 7.44}, "thermal_conductivity": {"method": "Calculated by the harmonic theory of Allen and Feldman, in r²SCAN+rVV10 without spin, by our plane-wave PAW DFT code. That relaxed each cell's atoms again at its volume, to 0.003 eV/Å, and found its force constants by perturbation theory, at 500 eV and Γ. They were interpolated to 4×4×4 wavevectors, with the long-ranged forces of the Born charges. A mode's diffusivity sums its couplings to the others by the heat flux, and we gave that sum's delta function a Gaussian's standard deviation of 1 to 1.1 meV, which is four spacings of the lower half of the modes. The modes have Bose–Einstein statistics, and the structure is frozen at every temperature. Anharmonicity, the long free paths of sound waves, any electrons' heat and a film's interfaces are left out.", "known_error": "It usually reads low, and it failed its check on films. For about 55 bulk oxide glasses at room temperature, it gave a median 0.8 of the measured value, and 0.65 to 1.1 for eight in ten. About a quarter of those were measured as diffusivities, which we multiplied by our own heat capacities. For 19 oxide and nitride films the median was 0.8 too, but that range was 0.5 to 1.6, and it predicted the changes between one laboratory's films no better than assuming none. In–Zn and In–Ga–Zn oxides read 0.45 to 0.75, and no oxide of Hf or Zr could be checked. Other temperatures are nearly unchecked, and the cold values can be much lower still, as Si₃N₄'s was at 100 K.", "numerical_tests": "In tests on three to fourteen oxide cells each, other k-points, a higher cutoff or HSE06 moved the value at 300 K by under 2%. Twice the atoms moved Al₂O₃'s by 2%, and SiO₂'s by −1 ± 8%. VASP's force constants, with our own sum, agreed within 3% in two cells.", "cautions": ["Some of these results are doubtful; see the notes after them."], "at_300_k_w_per_m_k": 0.797, "its_standard_error_over_the_cells": 0.02, "by_cell_at_300_k_w_per_m_k": {"1": 0.85, "2": 0.829, "3": 0.738, "4": 0.824, "5": 0.788, "6": 0.751}, "thermal_diffusivity_at_300_k_mm2_per_s": 0.337, "by_temperature_w_per_m_k": {"100 K": 0.411, "150 K": 0.558, "200 K": 0.665, "250 K": 0.742, "300 K": 0.797, "400 K": 0.864, "500 K": 0.901, "600 K": 0.923}, "notes_on_the_results": {"cautions": ["In cell 3, the Bragg reflections are near or over our limit for a glass, so there may be some crystalline order.", "In cell 3, some interpolated modes away from Γ are imaginary, and are left out."]}}, "minimum_thermal_conductivity": {"method": "Cahill and Pohl's formula, for comparison, with the speeds of sound from Voigt's averages of VASP's r²SCAN+rVV10 elastic constants. For those a learned potential proposed how the ions follow a strain.", "known_error": "For about 75 oxides and nitrides, the value at 300 K was a median 1.0 times the measured one, and 0.7 to 1.6 for eight in ten. Such cells' Young's moduli average about a fifth under the measured ones, so the speeds are probably a tenth low.", "longitudinal_and_transverse_speeds_km_per_s": [4.95, 2.58], "at_300_k_w_per_m_k": 0.9, "at_high_temperature_w_per_m_k": 0.99}, "thermodynamics": {"method": "Our harmonic sums over the same r²SCAN+rVV10 modes of our DFT code, at constant volume.", "known_error": "They weren't checked against measurements. They leave out anharmonicity, expansion, the glass transition and the configurational entropy.", "heat_capacity_j_per_g_k": {"100 K": 0.136, "150 K": 0.202, "200 K": 0.253, "250 K": 0.29, "300 K": 0.318, "400 K": 0.352, "500 K": 0.372, "600 K": 0.384}, "vibrational_entropy_at_300_k_j_per_k_and_mole_of_atoms": 20.7, "zero_point_energy_mev_per_atom": 66.0}, "vibrations": {"method": "Our sums over the same harmonic r²SCAN+rVV10 modes and Allen–Feldman diffusivities of our DFT code, with the cells pooled. A participation ratio is 1 where all atoms share a mode's energy equally.", "known_error": "They weren't checked against measurements. In four cells of various glasses, VASP's wavenumbers agreed within about 5 cm⁻¹ (root mean square). So small a cell describes the lowest band poorly, and overstates a localised mode's participation ratio.", "columns": ["per cent of the modes", "their mean diffusivity in mm²/s", "per cent of the conductivity at 300 K", "their mean participation ratio at Γ", "per cent of the infrared intensity at Γ, by the Born charges of every cell"], "by_wavenumber_per_cm": {"0 to 50": [1.8, 0.881, 6.0, 0.2, 0.3], "50 to 100": [8.1, 0.505, 15.6, 0.25, 0.9], "100 to 150": [10.8, 0.401, 16.3, 0.27, 1.9], "150 to 200": [9.7, 0.359, 12.7, 0.33, 3.3], "200 to 250": [8.5, 0.286, 8.6, 0.34, 6.0], "250 to 300": [7.2, 0.245, 5.9, 0.35, 10.3], "300 to 350": [6.8, 0.27, 5.8, 0.32, 13.9], "350 to 400": [7.0, 0.283, 5.9, 0.31, 13.0], "400 to 450": [6.9, 0.294, 5.6, 0.31, 12.3], "450 to 500": [6.8, 0.282, 4.9, 0.3, 10.1], "500 to 550": [6.2, 0.276, 4.0, 0.28, 9.3], "550 to 600": [5.3, 0.297, 3.3, 0.26, 5.8], "600 to 650": [4.2, 0.284, 2.3, 0.25, 4.5], "650 to 700": [3.4, 0.248, 1.4, 0.22, 3.0], "700 to 750": [3.1, 0.197, 0.9, 0.17, 2.2], "750 to 800": [2.4, 0.133, 0.4, 0.11, 1.5], "800 to 850": [1.2, 0.067, 0.1, 0.05, 1.1], "850 to 900": [0.5, 0.025, 0.0, 0.03, 0.5], "900 to 950": [0.1, 0.022, 0.0, 0.02, 0.2], "950 to 1000": [0.1, 0.03, 0.0, 0.02, 0.1]}}, "dielectric_response": {"method": "Perturbation theory in r²SCAN+rVV10 by our DFT code, on a shifted 2×2×2 mesh, with the ions' part from the harmonic modes at Γ. One soft mode can dominate that part in a cell, so these are medians over every cell.", "known_error": "These weren't themselves checked against measurements. In 356 oxide cells both constants were a median 2% above those of a method in VASP, whose static constant erred by about 25% against measured oxides. That one was 1.6 to 1.8 times too high for five of nine films with much La or Zr, and only 0.4 to 0.6 of the four highest measured constants, those of Nb₂O₅, SrTa₂O₆, LaLuO₃ and a bismuth borate.", "electronic_dielectric_constant": 4.56, "static_dielectric_constant": 19.8, "mean_born_charges_e": {"Al": 2.83, "Hf": 4.58, "N": -3.01, "O": -2.48, "Y": 3.85}}, "notes_on_the_results": {"remarks": ["1 of the 6 melts showed Bragg peaks at first, and ended amorphous only when cooled again, faster."]}, "run_times": ["r²SCAN+rVV10 relaxation, perturbation theory with a field and Allen–Feldman sums in our DFT code, 6 runs (102 atoms): 576 to 974 s each on 16 vCPUs (AMD EPYC)."]}